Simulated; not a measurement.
{"formula": "NaSbS2", "space_group": "C2/c", "property": "a U for most anions' p and metals' d shells, and the gap", "method": {"name": "ACBN0, starting from the crystal as relaxed in r²SCAN", "program": "Octopus 16.4; Quantum ESPRESSO 7.5", "run_in": "PBEsol+U by ACBN0", "as_run": ["Octopus calculated a U, less its J, for each shell below, from its own orbitals and occupations by ACBN0, self-consistently in PBEsol, without spin or spin–orbit coupling and with no atom moved."], "by_quantity": ["band gap: PBEsol with ACBN0's U's"], "in_general": "ACBN0 gives most anions' p shells and most metals' filled or filling d shells a U, from their Hartree–Fock energy, self-consistently in PBEsol without spin–orbit coupling. Its orbitals aren't orthogonalised, which can change gaps by 1 eV. A magnet starts from its ground state's order, and its orbitals' states aren't searched. On 67 crystals, four magnetic, our tests missed measured gaps by 0.5 eV on average, and by up to 2.4. Octopus calculates the U's and the bands, and Quantum ESPRESSO checks the gap with the same U's. Our own scripts read the gaps from them.", "caveats": ["It was published in P-1, but has C2/c within 0.1 Å."]}, "notes": ["Octopus calculated a U, less its J, for each shell below, from its own orbitals and occupations by ACBN0, self-consistently in PBEsol, without spin or spin–orbit coupling and with no atom moved.", "Hubbard U: Sb 4d 18.27 and S 3p 4.14 eV. No other shell gets one. A state counts towards a U by its share on that shell, so the U is smaller, often by half, where the shell's band mixes with another.", "The band edges were sought on the k-mesh, and at the ground state's own edges and nearest valleys."], "structure": {"cell": {"a": 8.285, "b": 8.328, "c": 6.863, "beta": 124.58}, "sites": [["Na", "4e", 0, 0.1343, 0.25], ["Sb", "4e", 0, 0.6015, 0.25], ["S", "8f", 0.2213, 0.4114, 0.2407]], "relaxed_in": "r²SCAN", "starting_structure": "a measured one from the Crystallography Open Database"}, "values": {"band_gap_by_ACBN0_in_eV": 1.19, "mean_U_of_the_most_electronegative_anion's_p_shell_by_ACBN0_in_eV": 4.1}, "notes_on_the_results": {"notes": ["Band gap: those U's give 1.19 eV (Quantum ESPRESSO, which checks it, gives 1.19 eV). It is indirect, and the least direct one is 1.29 eV. In plain PBEsol, on the same structure, the gap is 0.87 eV."]}, "run_times": {"this_calculation": ["Octopus, PBEsol ACBN0 self-consistent DFT+U ground state with a second run without U (8 atoms, 32 k-points, 36×36×40 real-space grid): 13 min on 16 vCPUs (Intel Xeon)."]}}